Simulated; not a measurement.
{"formula": "CsMoO2Cl3", "space_group": "Imma", "property": "refractive index and optical absorption", "method": {"name": "r²SCAN+rVV10 by independent particles, moved to HSE06's gap, without excitons, local fields, phonons or spin–orbit coupling", "program": "dft", "known_error": "In our tests on 54 crystals with direct gaps over 1.2 eV, it missed the refractive index measured below the gap by 3% on average, while Abbe numbers were about a quarter too high, and absorption near the edge was often only half the measured."}, "notes": ["The onsets share the error of HSE06's gap. In our tests on 25 oxides of early transition metals to which it gave 2 to 4 eV, HSE06 missed the measured gap, mostly an edge of absorption, by 0.4 eV on average, and was usually too wide.", "Coordinates of k are in the reciprocal axes of the conventional cell.", "The remaining notes are on the crystal's structure and ground state.", "The gap in r²SCAN+rVV10 is typically 20 to 30% too narrow, by our tests."], "values": {"refractive_index_at_long_wavelengths": 1.86, "electronic_permittivity": 3.45, "refractive_index_at_589_nm": 1.92, "refractive_index_at_589_nm_by_polarisation": {"along a": 1.97, "along b": 1.94, "along c": 1.85}, "birefringence_at_long_wavelengths": 0.099, "birefringence_at_589_nm": 0.116, "abbe_number": 17, "onset_of_direct_absorption_at_1_per_μm_eV": 3.46, "onset_above_band_gap_eV": 0.59, "onset_of_direct_absorption_at_10_per_μm_eV": 3.55, "direct_absorption_at_589_nm_per_μm": 0, "efficiency_of_an_ideal_solar_cell_0.5_μm_thick_by_direct_absorption_percent": 1.5}, "structure": {"cell": {"a": 6.534, "b": 7.854, "c": 14.674}, "sites": [["Cs", "4e", 0, 0.25, 0.6285], ["Mo", "4e", 0, 0.25, 0.1103], ["O", "8i", 0.2047, 0.25, 0.0399], ["Cl", "4c", 0.25, 0.25, 0.25], ["Cl", "8h", 0, 0.0472, 0.86]], "relaxed_in": "r²SCAN+rVV10", "starting_structure": "a calculated one from the Open Quantum Materials Database"}, "ground_state": {"method": "r²SCAN+rVV10", "program": "dft", "energy_above_hull_meV_per_atom": 72, "magnetic_order": "none"}, "notes_on_the_results": {"notes": ["Every transition is moved up by 0.96 eV, which makes the least direct gap 2.88 eV, as in HSE06. That is also its band gap.", "The transition across r²SCAN+rVV10's least direct gap, at the zone-boundary point k = (0, 0.5, 0.5), is forbidden or nearly so: its Kane energy 2|p|²/m is under 0.01 eV. The first transition at that point whose mean Kane energy is 1 eV or more lies 2.02 eV higher.", "Direct absorption that is under 1 per μm, but can still matter in a thick piece, begins at the least direct gap of 2.88 eV.", "The polarisations' onsets lie close together: their spread, from where one reaches 1 per μm to where all do, is 0.06 eV.", "Up to 10 eV, the mean ε₂, smoothed by 0.1 eV, has 5 peaks, of which the lowest in energy and the most prominent are 1.2 at 3.6 eV, 3.8 at 5.1 eV, 4.7 at 7.7 eV and 3.4 at 9.2 eV.", "Sunlight (AM1.5G) offers 2.6 mA/cm² above the band gap of 2.88 eV, of which a film 500 nm thick on a mirror, with no reflection at its front, absorbs 0.7. With only the radiative loss of a perfect absorber with that gap, a film's efficiency would be 1.5%."]}, "run_times": {"this_property": ["HSE06 single point with band energies (14 atoms, 32 k-points, bands at 3 k-points): 16 s on 16 vCPUs (AMD EPYC).", "r²SCAN+rVV10 single point with independent-particle optics (14 atoms, 48 k-points, 134 bands, k·p interpolation between the k-points): 96 s on 4 vCPUs (Intel Xeon).", "r²SCAN+rVV10 single point with independent-particle optics (14 atoms, 48 k-points, 1 k-point for the optics, 36 empty bands): 61 s on 4 vCPUs (Intel Xeon).", "Together these used 15 vCPU-minutes."]}}